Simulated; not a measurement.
{"formula": "Y2IrSb", "space_group": "Amm2", "property": "orbital make-up of the electronic states", "method": {"name": "r²SCAN, with Löwdin's projections of the states", "program": "our DFT code", "known_error": "In our tests on 61 crystals, our DFT code and VASP agreed within 0.05 eV on a centre and 1 point on a share nine times in ten, but another choice of orbitals often changes a share by 10 to 60% of itself, and typically moves a centre by 0.1 eV, or by 0.3 for an early metal's d and 0.7 for a metal's p."}, "notes": ["Our DFT code projects the states on free atoms' orbitals, made orthogonal by Löwdin's method, and our own script averages over energy, so counts and shares are approximate.", "A shell's centre is the mean energy of the middle 80% of its filled states, over all its element's atoms, and its marks are the means around their 10% and 90% points. Its count includes its share of the bonds, so a formally empty shell has one too.", "Energies are from the Fermi level, and states are counted down to −12 eV, or −17 for Y 4d, Sb 5s and Sb 5p. A shell may have gaps between its marks, so its centre is a mean and needn't be a level. Weight in a distant band can pull a mark far out, and the centre too.", "Densities of states are of both spins, and are converged to about 5%, except beside narrow peaks and in dips. Those at the Fermi level are averaged over about 0.1 eV, so beside a steep edge they take in its tail.", "The rest of the states lies in shells that aren't named, such as most elements' outer s, or in no orbital, as between the atoms. Most metals' empty p shells aren't projected on, so their neighbours' counts and shares take in part of that weight.", "The d shell of Y is wide enough to take in part of the neighbours' states, so its weight in the filled states and at the Fermi level can be too high.", "These states are calculated without spin–orbit coupling, which would split Ir 5d and Sb 5p."], "values": {"filled_shells": {"Y 4d": {"electrons_per_atom": 2.0, "centre_eV": -2.12, "lower_mark_eV": -5.8, "upper_mark_eV": -0.5}, "Ir 5d": {"electrons_per_atom": 8.2, "centre_eV": -1.94, "lower_mark_eV": -3.2, "upper_mark_eV": -0.8}, "Sb 5s": {"electrons_per_atom": 1.5, "centre_eV": -9.84, "lower_mark_eV": -10.3, "upper_mark_eV": -7.3}, "Sb 5p": {"electrons_per_atom": 3.8, "centre_eV": -3.02, "lower_mark_eV": -4.7, "upper_mark_eV": -0.6}}, "states_at_the_fermi_level_per_eV_per_atom": 0.34, "mean_states_per_eV_per_atom_in_ranges_from_the_fermi_level": {"−1.5 to 0 eV": 0.95, "−0.3 to 0 eV": 0.66, "0 to 0.3 eV": 0.24, "0 to 1.5 eV": 0.43}, "shares_at_the_fermi_level_percent": {"Y 4d": 37, "Ir 5d": 25, "Sb 5p": 21, "Sb 5s": 1, "the rest": 17}, "states_at_the_fermi_level_per_eV_per_atom_of_its_element": {"Y 4d": 0.25, "Ir 5d": 0.33, "Sb 5s": 0.008, "Sb 5p": 0.28}}, "structure": {"cell": {"a": 4.285, "b": 4.061, "c": 11.156}, "sites": [["Y", "2a", 0, 0, 0], ["Y", "2b", 0.5, 0, 0.291], ["Ir", "2a", 0, 0, 0.747], ["Sb", "2b", 0.5, 0, 0.576]], "relaxed_in": "r²SCAN", "starting_structure": "a calculated one from the Alexandria database"}, "ground_state": {"method": "r²SCAN", "program": "our DFT code", "energy_above_hull_meV_per_atom": 111, "magnetic_order": "none"}, "notes_on_the_results": {"notes": ["Within 1.5 eV of the Fermi level the density of states, per eV and atom and averaged over about 0.1 eV, is highest (1.28) at −1.40 eV. It stays above half of that from −2.73 to −0.12 eV, which reaches beyond those 1.5 eV. Within 1.5 eV of the Fermi level it is lowest (0.23) at +0.20 eV."]}, "run_times": {"this_property": ["Our DFT code, r²SCAN single point with density of states (4 atoms, 648 k-points, 4,335-point k-mesh for the density of states): 31 s on 16 vCPUs (Intel Xeon)."]}}